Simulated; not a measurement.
{"formula": "ThOTe", "space_group": "P4/nmm", "property": "relaxed structure and ground state", "method": {"name": "AM05", "program": "VASP 6.6.1", "in_general": "The crystal is relaxed with density functional theory in VASP, a plane-wave PAW code, using AM05, a GGA functional, with spin. DFT starts from a learned potential's guess (PET-MAD or PET-OMat) where that lies near the starting structure, and from the starting structure too where the guess goes far. A few collinear magnetic orders are tried wherever a moment survives, and the relaxation keeps the starting symmetry unless such an order lowers it. All this is at 0 K, for perfectly ordered crystals, without zero-point energy, spin–orbit coupling, a Hubbard U or long-range dispersion forces. VASP gives the energies, forces and stresses, and our own optimiser moves the atoms and the cell, with the stress corrected for the finite cutoff."}, "notes": ["Thorium has no stable isotope, so this crystal is radioactive."], "values": {"volume_Å3_per_atom": 21.05, "density_g_per_cm3": 9.88, "band_gap_eV": 0.0, "magnetic_order": "none"}, "structure": {"origin_choice": 2, "cell": {"a": 4.1, "c": 7.513}, "sites": [["Th", "2c", 0.25, 0.25, 0.1695], ["O", "2a", 0.75, 0.25, 0], ["Te", "2c", 0.25, 0.25, 0.6322]], "relaxed_in": "AM05", "starting_structure": "a measured one from the Crystallography Open Database", "before_relaxation": {"space_group": "P4/nmm", "origin_choice": 2, "cell": {"a": 4.128, "c": 7.558}, "sites": [["Th", "2c", 0.25, 0.25, 0.1708], ["O", "2a", 0.75, 0.25, 0], ["Te", "2c", 0.25, 0.25, 0.6348]]}}, "measured": ["Measured at an unlisted temperature: a = 4.128 Å and c = 7.558 Å (Beck and Dausch, Zeitschrift für anorganische und allgemeine Chemie 571, 162, 1989; COD 1539644). The relaxed volume is 1.9% smaller. In the measured cell, the relaxed fractional coordinates put every atom within 0.02 Å of its measured place."], "notes_on_the_results": {"notes": ["Relaxed ThOTe: space group P4/nmm, 6 atoms in the primitive cell, 21.05 Å³ per atom, 9.88 g/cm³", "Neighbours: Th has 4 O at 2.41 Å and 5 Te (4 at 3.26 and 1 at 3.48 Å) [1 more Te at 4.04 Å]. O has 4 Th at 2.41 Å. Te has 5 Th (4 at 3.26 and 1 at 3.48 Å). The shortest Th–Th distance is 3.86 Å.", "DFT ends in this structure both from the starting structure and from a learned potential's guess.", "Elemental O couldn't be calculated in AM05, so there is no formation energy.", "Magnetism: no moments. No lower state came from starting with parallel spins.", "Band gap (AM05): none, or under 0.05 eV, as the valence and conduction bands touch or nearly do. They are at most 0.01 eV apart, and the search goes no further. The density of states at the Fermi level, averaged over about 0.1 eV, is under 0.02 per eV per atom."]}, "run_times": {"this_calculation": ["VASP, AM05 single point, 5 runs (6 atoms): from 18 s (192 k-points, light settings) to 41 s (384 k-points) on 16 vCPUs, summing to 2.3 min.", "The learned potential PET-OMat, finite-difference Hessian to precondition DFT's relaxation, 3 runs (6 atoms): 7 s each on 4 vCPUs (Intel Xeon), summing to 21 s.", "VASP, AM05 relaxation, 3 runs (6 atoms): from 54 s (64 k-points, 3 steps) to 2.9 min (64 k-points, 9 steps) on 16 vCPUs, summing to 5.0 min.", "VASP, AM05 single point with band energies (6 atoms, 384 k-points, bands at 407 k-points): 1.8 min on 16 vCPUs (Intel Xeon).", "Together these used 2.5 vCPU-hours."]}}